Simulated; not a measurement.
{"material": "amorphous Ge₂₉Si₂₄Sb₁₆Te₃₁", "nominal_atomic_percent": {"Ge": 29.0, "Sb": 16.0, "Si": 24.0, "Te": 31.0}, "how_its_cells_were_made": "A learned potential (a NEP) cooled 6 melts of about 100 atoms (starting temperature 1200 K) at 0.7 K/ps, under 0.3 GPa, and another, PET-MAD, annealed them. VASP, in r²SCAN+rVV10 without spin, then relaxed each glass's atoms and volume at 0 K. The melts were cooled under a load, which was chosen to bring six trial glasses near their measured densities. So fast a quench leaves more disorder than a real glass has, and the composition may really crystallise or unmix.", "cell": "Number 4 of 6. One cell's values scatter about the glass's.", "atoms_in_the_cell": {"Ge": 29, "Sb": 16, "Si": 24, "Te": 31}, "structure": {"method": "A learned potential's quench, last relaxed in r²SCAN+rVV10 by our DFT code.", "cubic_cell_side_angstrom": 14.232, "positions_angstrom": {"Ge": [[3.98, 3.41, 0.82], [5.68, 1.56, 12.39], [3.88, 13.69, 7.25], [11.57, 1.24, 1.75], [13.84, 3.24, 8.76], [4.51, 2.53, 3.95], [12.59, 6.9, 8.25], [14.05, 1.77, 12.21], [12.48, 14.22, 11.29], [1.4, 8.47, 9.13], [5.27, 0.71, 5.45], [3.43, 9.91, 5.34], [4.01, 11.99, 13.24], [2.27, 13.75, 2.62], [12.02, 6.64, 10.63], [12.8, 6.99, 3.39], [9.96, 9.42, 1.82], [8.25, 13.0, 4.83], [10.87, 0.94, 9.59], [13.52, 13.23, 7.93], [12.15, 10.38, 10.04], [13.69, 12.32, 10.19], [2.99, 3.95, 11.35], [7.28, 2.89, 13.66], [7.03, 11.31, 6.75], [1.19, 4.8, 3.29], [10.61, 6.44, 6.87], [10.85, 7.61, 4.75], [0.55, 3.75, 10.93]], "Sb": [[10.58, 4.54, 11.26], [8.02, 5.84, 10.64], [1.93, 0.24, 12.76], [3.8, 6.44, 12.07], [6.96, 8.87, 13.77], [6.51, 2.99, 2.05], [0.15, 5.23, 7.06], [12.88, 4.43, 4.34], [2.23, 2.47, 2.55], [1.95, 11.65, 10.99], [8.93, 12.23, 11.26], [12.04, 8.81, 0.03], [5.53, 9.61, 8.57], [10.89, 13.5, 7.52], [2.91, 11.0, 2.97], [3.75, 3.56, 8.84]], "Si": [[3.12, 6.05, 4.14], [11.39, 3.24, 9.09], [14.01, 5.89, 11.68], [10.22, 11.45, 9.06], [3.53, 2.29, 13.01], [0.5, 1.07, 8.08], [13.48, 5.35, 13.92], [3.34, 5.72, 0.37], [0.52, 13.69, 4.44], [8.88, 0.6, 10.89], [2.58, 11.56, 6.91], [0.36, 12.03, 6.16], [6.89, 0.43, 1.83], [2.23, 7.83, 5.43], [11.36, 8.73, 11.69], [11.0, 9.85, 5.69], [9.19, 10.16, 7.34], [2.14, 6.87, 7.58], [13.35, 9.99, 6.24], [2.94, 10.32, 8.89], [6.66, 1.09, 10.26], [1.46, 7.51, 11.36], [0.05, 8.41, 4.72], [13.43, 9.13, 8.41]], "Te": [[13.72, 2.9, 0.32], [0.5, 13.32, 0.69], [5.45, 10.22, 11.76], [0.75, 9.53, 12.66], [8.26, 11.04, 0.71], [4.41, 6.35, 8.6], [1.69, 1.32, 5.86], [5.94, 13.15, 9.19], [2.6, 0.4, 9.45], [7.75, 1.12, 6.06], [9.24, 13.92, 2.31], [10.19, 3.85, 6.92], [4.13, 9.89, 0.68], [6.57, 3.24, 8.95], [7.19, 5.43, 13.35], [11.08, 11.14, 3.51], [9.53, 1.69, 13.11], [11.15, 12.69, 12.98], [0.33, 10.07, 2.77], [1.0, 6.53, 1.21], [11.2, 6.14, 0.41], [4.67, 4.6, 5.5], [5.75, 13.09, 3.55], [8.8, 8.59, 11.38], [12.52, 0.63, 4.26], [5.87, 9.06, 5.64], [8.7, 7.62, 3.25], [4.65, 6.87, 2.26], [8.51, 7.68, 7.82], [10.6, 3.56, 2.69], [6.33, 13.63, 13.76]]}}, "density": {"method": "The volume that VASP's r²SCAN+rVV10 gave after the learned potential's quench.", "known_error": "It was about 4% under the measured density in 32 chalcogenide glasses and films.", "g_per_cm3": 5.0}, "thermal_conductivity": {"method": "Calculated by the harmonic theory of Allen and Feldman, in r²SCAN+rVV10 without spin, by our plane-wave PAW DFT code. That relaxed the cell's atoms again at its volume, to 0.003 eV/Å, and found its force constants by perturbation theory, at 300 eV and Γ. They were interpolated to 4×4×4 wavevectors. The long-ranged forces of the Born charges are left out in this cell, and the levels there are smeared by 0.05 eV. A mode's diffusivity sums its couplings to the others by the heat flux, and we gave that sum's delta function a Gaussian's standard deviation of 0.44 meV, which is four spacings of the lower half of the modes. The modes have Bose–Einstein statistics, and the structure is frozen at every temperature. Anharmonicity, the long free paths of sound waves, any electrons' heat and a film's interfaces are left out.", "known_error": "It usually reads low, and it failed its check on changes. For about 35 chalcogenide glasses and films at room temperature, it gave a median of about 0.75 of the measured value, and 0.6 to 1.15 for eight in ten. Most bulk selenides read about 0.7, as did Ge₂Sb₂Te₅, the best-measured film, while one laboratory's films and two Te-rich glasses mostly read high. It followed the changes among bulk Ge–Ga–Se glasses, but among like tellurides it did worse than assuming none. Other temperatures are unchecked, and many such glasses soften or crystallise below 600 K.", "at_300_k_w_per_m_k": 0.173, "along_x_y_and_z_at_300_k_w_per_m_k": [0.161, 0.192, 0.167], "by_temperature_w_per_m_k": {"100 K": 0.156, "150 K": 0.166, "200 K": 0.17, "250 K": 0.172, "300 K": 0.173, "400 K": 0.175, "500 K": 0.175, "600 K": 0.175}, "notes_on_the_results": {"cautions": ["Its response to a field was very uneven, or off by over 10% by the program's estimate, so it was run again without the field."]}}, "run_times": ["r²SCAN+rVV10 relaxation, perturbation theory with a field and Allen–Feldman sums in our DFT code (100 atoms): 770 s on 16 vCPUs (AMD EPYC).", "r²SCAN+rVV10 relaxation, perturbation theory and Allen–Feldman sums in our DFT code (100 atoms): 850 s on 16 vCPUs (Intel Xeon)."]}